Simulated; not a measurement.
{"formula": "InGa2Ge", "space_group": "R-3m", "property": "relaxed structure and formation energy", "method": {"name": "r²SCAN", "program": "dft", "known_error": "On alloys and other crystals with few anions or none in our tests, it missed measured formation enthalpies by 0.05 eV per atom and volumes by 1.5% on average. Its competing phases and elements may have used any of our builds. Put on one zero, their energies agreed within 0.13 meV per atom in nine of ten, but about one magnetic run in fifty ended in another state."}, "notes": ["The hull is built from a list of measured and predicted phases of these elements, in the same method. Most of those were relaxed by a learned potential and then loosely by DFT, which in a few left the potential's cell as it was.", "The states at the Fermi level are averaged over about 0.1 eV.", "Our list of phases has no other structure of this formula, so none was compared."], "caution": "Some of these results are doubtful; see the notes after them.", "structure": {"cell": {"a": 3.898, "c": 19.579}, "sites": [["In", "3a", 0, 0, 0], ["Ga", "6c", 0, 0, 0.2348], ["Ge", "3b", 0, 0, 0.5]], "relaxed_in": "r²SCAN", "before_relaxation": {"source": "a calculated one from the Alexandria database", "space_group": "R-3m", "cell": {"a": 4.319, "c": 16.734}, "sites": [["In", "3a", 0, 0, 0], ["Ga", "6c", 0, 0, 0.2311], ["Ge", "3b", 0, 0, 0.5]]}}, "values": {"formation_energy_eV_per_atom": 0.125, "energy_above_hull_meV_per_atom": 125, "cohesive_energy_eV_per_atom": 2.86, "band_gap_eV": 0.0, "states_at_fermi_level_per_eV_per_atom": 0.43, "unenhanced_sommerfeld_coefficient_mJ_per_K2_per_mol_of_atoms": 1.02, "density_g_per_cm3": 6.32, "volume_Å3_per_atom": 21.47, "magnetic_order": "none", "dimensions_of_bonding": 3, "is_polar": false, "nearest_neighbours_Å": {"Ga–Ge": 2.62, "In–Ga": 2.96}, "neighbours": {"In": "6 Ga at 2.96 Å [octahedron, angles 82 to 98°]", "Ga": "3 Ge at 2.62 Å and 3 In at 2.96 Å", "Ge": "6 Ga at 2.62 Å [octahedron, angles 84 to 96°]"}, "shortest_distances_of_other_pairs_Å": {"Ga–Ga": 3.49, "In–In": 3.9, "Ge–Ge": 3.9, "In–Ge": 3.96}, "lowest_mixture_of_other_formulas": [{"formula": "Ga", "share_of_atoms": 0.5}, {"formula": "Ge", "share_of_atoms": 0.25}, {"formula": "In", "share_of_atoms": 0.25}], "energy_above_that_mixture_meV_per_atom": 125}, "notes_on_the_results": {"notes": ["DFT reaches this structure both by itself and after a learned potential has taken the relaxation's first steps. No distortion of lower symmetry was looked for, except any that an order of spins or orbitals brings, so the crystal may be unstable against one.", "The crystal's relaxation moved far from the starting structure.", "The formation energy is relative to tetragonal In, α-Ga and diamond Ge.", "No lower state came from starting with parallel or opposed spins."]}, "run_times": {"relaxation_and_ground_state": ["The learned potential PET-MAD, first guess at the structure, which DFT may not use (4 atoms): 14 s on 4 vCPUs (Intel Xeon).", "r²SCAN single point, 8 runs: from 5 s (4 atoms, 108 k-points, spin-polarised) to 12 s (8 atoms, 196 k-points, spin-polarised, light settings) on 4 vCPUs (AMD EPYC), summing to 60 s.", "r²SCAN relaxation, 3 runs (4 atoms): from 5 s (196 k-points, 2 steps) to 11 s (196 k-points, 8 steps) on 4 vCPUs (AMD EPYC), summing to 27 s.", "r²SCAN relaxation (4 atoms, 2,916 k-points, 5 steps): 10 s on 16 vCPUs (AMD EPYC).", "r²SCAN single point with band energies (4 atoms, 500 k-points, bands at 266 k-points): 9 s on 4 vCPUs (AMD EPYC).", "Together these used 10 vCPU-minutes."]}}